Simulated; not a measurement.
{"formula": "Tl2CrO4", "space_group": "C2/m", "property": "refractive index and optical absorption", "method": {"name": "r²SCAN by independent particles, moved to HSE06's gap, without excitons, local fields, phonons or spin–orbit coupling", "program": "dft", "known_error": "In our tests on 54 crystals with direct gaps over 1.2 eV, it missed the refractive index measured below the gap by 3% on average, while Abbe numbers were about a quarter too high, and absorption near the edge was often only half the measured."}, "notes": ["If p, d or f levels of Tl form a band edge, spin–orbit coupling mixes them, which can brighten a weak or forbidden transition, though not one that parity forbids, and can shrink the spread between polarisations.", "The chromate ion also absorbs light below this gap, by an excitation within the ion, so the gap is no edge of absorption. The onsets and the Abbe number are then too high, and the index too low.", "The onsets share the error of HSE06's gap. We have no test on chromates, and in our tests on 35 oxides of other early transition metals with wide gaps, HSE06 lay 1.0 eV above the measured edge of absorption on average.", "The remaining notes are on the crystal's structure and ground state.", "The gap in r²SCAN is typically 20 to 30% too narrow, by our tests."], "structure": {"cell": {"a": 12.757, "b": 5.795, "c": 14.706, "beta": 113.42}, "sites": [["Tl", "4i", 0.0058, 0, 0.1331], ["Tl", "4i", 0.1225, 0, 0.6323], ["Tl", "4i", 0.3174, 0, 0.8875], ["Tl", "4i", 0.4228, 0, 0.6133], ["Cr", "4i", 0.2235, 0, 0.3615], ["Cr", "4i", 0.3604, 0, 0.1419], ["O", "4i", 0.1723, 0, 0.4475], ["O", "4i", 0.2264, 0, 0.0641], ["O", "4i", 0.3637, 0, 0.4136], ["O", "4i", 0.4432, 0, 0.0796], ["O", "8j", 0.1106, 0.2647, 0.7889], ["O", "8j", 0.1782, 0.2328, 0.2915]], "relaxed_in": "r²SCAN", "starting_structure": "a measured one from the Crystallography Open Database"}, "values": {"refractive_index_at_long_wavelengths": 2.26, "electronic_permittivity": 5.13, "refractive_index_at_589_nm": 2.39, "refractive_index_at_589_nm_by_polarisation": {"at 11° from c": 2.33, "at 34° from a": 2.39, "along b": 2.45}, "birefringence_at_long_wavelengths": 0.083, "birefringence_at_589_nm": 0.123, "abbe_number": 12, "onset_of_direct_absorption_at_1_per_μm_eV": 3.35, "onset_above_band_gap_eV": 0.2, "onset_of_direct_absorption_at_10_per_μm_eV": 3.52, "direct_absorption_at_589_nm_per_μm": 0, "efficiency_of_an_ideal_solar_cell_0.5_μm_thick_by_direct_absorption_percent": 2.1}, "ground_state": {"method": "r²SCAN", "program": "dft", "energy_above_hull_meV_per_atom": 0, "magnetic_order": "none"}, "notes_on_the_results": {"notes": ["Every transition is moved up by 0.74 eV, which makes the least direct gap 3.15 eV, as in HSE06. That is also its band gap.", "The transition across r²SCAN's least direct gap, at Γ, is forbidden or nearly so: its Kane energy 2|p|²/m is under 0.01 eV. The first transition at that point whose mean Kane energy is 1 eV or more lies 0.26 eV higher.", "Some polarisation reaches 1 per μm at 3.26 eV, and at 3.48 eV all of them do, a spread of 0.22 eV. The first polarisation lies along b and the last at 7° from c, 90° apart.", "Up to 10 eV, the mean ε₂, smoothed, has peaks of 4.9 at 4.7 eV, 7.1 at 6.4 eV and 6.8 at 7.7 eV.", "Sunlight (AM1.5G) offers 1.2 mA/cm² above the band gap of 3.15 eV, of which a film 500 nm thick on a mirror, with no reflection at its front, absorbs 0.8. With only the radiative loss of a perfect absorber with that gap, a film's efficiency would be 2.1%."]}, "run_times": {"this_property": ["HSE06 single point with band energies (28 atoms, 25 k-points, bands at 7 k-points): 65 s on 16 vCPUs (AMD EPYC).", "r²SCAN single point with independent-particle optics (28 atoms, 36 k-points, 119 empty bands): 13 min on 4 vCPUs (AMD EPYC).", "r²SCAN single point with independent-particle optics (28 atoms, 36 k-points, 1 k-point for the optics, 63 empty bands): 18 s on 16 vCPUs (AMD EPYC).", "Together these used 75 vCPU-minutes."]}}